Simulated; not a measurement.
{"formula": "La6Sn3N2", "space_group": "I4/mmm", "property": "optical response and colour of a metal", "method": {"name": "r²SCAN", "program": "dft", "known_error": "In our tests on 21 metals, its reflectance near 633 nm missed the measured one by 4 percentage points in the median, but by 19 to 28 in copper, TiN and AuAl₂, and in an earlier test by 38 in VN."}, "notes": ["The spectrum is that of independent particles, without local fields or spin–orbit coupling. The free electrons' damping isn't calculated, but taken as 0.1 eV. The transitions between bands are smeared by 0.1 eV, and their lifetimes, which would smooth peaks and dips, are left out.", "A reflectance is a flat surface's at normal incidence, and the colour is that of its mirror reflection in daylight. They and ε are means over polarisations. The film is free-standing and has that mean ε, and the sunlight is AM1.5G. The sphere is far smaller than the wavelength, and a value for a range is a mean over photon energy. The dip is the lowest clear local minimum from 390 to 750 nm, and its place is only rough.", "r²SCAN misplaces the f levels of La, so the transitions from or to them are unreliable."], "caution": "Some of these results are doubtful; see the notes after them.", "values": {"unscreened_plasma_energy_of_free_electrons_eV": null, "polarisation_of_plasmon_and_onset": "none, as they are those of the mean ε", "lowest_plasmon_eV": null, "interband_onset_eV": null, "reflectance_percent": {"450 nm": 41, "550 nm": 38, "633 nm": 40, "650 nm": 40}, "permittivity_at_633_nm": {"ε1": 6.3, "ε2": 12}, "dip_in_reflectance": {"wavelength_nm": 570, "reflectance_percent": 38}, "interband_ε2": {"0.5 eV": 26, "0.75 eV": 16, "1 eV": 15, "1.25 eV": 14, "1.5 eV": 12, "2 eV": 12, "3 eV": 12, "5 eV": 7.5}, "colour_CIELAB": {"L*": 68, "a*": 2, "b*": -3, "C*": 4}, "sunlight_absorbed_by_an_opaque_piece_percent": 59, "daylight_through_a_10_nm_film_percent": 37, "width_of_hyperbolic_range_eV": 0.0, "absorption_of_a_small_sphere_in_water_um2_per_um3": {"400 to 700 nm": 14, "700 to 1350 nm": 5.9}, "mean_interband_ε2_from_800_to_2500_nm": 16}, "structure": {"cell": {"a": 4.997, "c": 26.428}, "sites": [["La", "4e", 0, 0, 0.3054], ["La", "8g", 0, 0.5, 0.0851], ["Sn", "2a", 0, 0, 0], ["Sn", "4e", 0, 0, 0.1752], ["N", "4e", 0, 0, 0.3938]], "relaxed_in": "r²SCAN", "starting_structure": "a calculated one from the Alexandria database"}, "ground_state": {"method": "r²SCAN", "program": "dft", "energy_above_hull_meV_per_atom": 0, "magnetic_order": "none"}, "notes_on_the_results": {"notes": ["In this method it is a semimetal, whose few free carriers depend on how the Fermi level is smeared. Their plasma energy comes out about 0.9 eV (1.0 across c and 0.6 along c), which is too rough to count as a value, and the plasmon gets none either.", "The mean ε₂ of the transitions between bands is already over 1 at 0.3 eV, the lowest energy that is looked at, so no onset is given.", "At 633 nm, depending on the polarisation, it reflects 38% across c and 43% along c, a contrast of 5 points.", "The absorption of a small sphere of it in water has no strong, clear peak between 0.5 and 5 eV, but rises to 58 μm² per μm³ by 5 eV. The sphere's plasmon needs ε₁ near −3.5 and a small ε₂.", "From 4.98 eV to 5.98 eV, ε₁ is negative for one polarisation and positive for another, and that is the widest of several such stretches. But to count as hyperbolic it has to be larger in size than ε₂ in both, and no such range is 0.05 eV wide. Within that stretch it comes nearest at 5.73 eV, where ε is −2.5 + 7.1i across c and 3.2 + 8.8i along c.", "The remaining notes are on the crystal's structure and ground state.", "The ground state's bands, in r²SCAN, touch or overlap only slightly, and that functional can close a real gap."]}, "run_times": {"this_property": ["r²SCAN single point with independent-particle optics (11 atoms, 243 k-points, 221 bands, k·p interpolation between the k-points): 2.1 min on 4 vCPUs (AMD EPYC)."]}}